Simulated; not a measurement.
{"formula": "La5Ge2Sb2", "space_group": "Cmce", "property": "plasma frequency and Fermi velocity", "method": {"name": "r²SCAN+rVV10", "program": "The DFT code and BoltzTraP2 26.3.1", "known_error": "In our tests on 28 metals, its plasma frequencies missed the measured ones by 13% in the median and were mostly too high, most of all in the magnets Fe and FeSn, at 1.7 and 2.6 times the measured."}, "notes": ["BoltzTraP2 interpolated the bands from 558 irreducible k-points. The sums over the Fermi surface are at 300 K, without spin–orbit coupling. The plasma frequency is Drude's, unscreened. All electrons are taken to have one mean free path λ, which isn't calculated. Correlations that make electrons heavier are left out.", "These are the figures of the magnetic order that is given, and can change much with that order."], "caution": "The crystal's structure or ground state is in some doubt; see the notes after the results.", "structure": {"cell": {"a": 15.973, "b": 8.349, "c": 8.399}, "sites": [["La", "4a", 0, 0, 0], ["La", "16g", 0.1301, 0.1684, 0.3342], ["Ge", "8f", 0, 0.1361, 0.6356], ["Sb", "8d", 0.2044, 0, 0]], "relaxed_in": "r²SCAN+rVV10", "starting_structure": "a calculated one from the Alexandria database"}, "values": {"plasma_frequency_eV": 1.62, "rms_fermi_velocity_1e5_m_per_s": 2.02, "resistivity_times_mean_free_path_1e-16_ohm_m2": 40.8, "lowest_plasma_frequency_eV": 1.48, "highest_plasma_frequency_eV": 1.8, "resistivity_times_mean_free_path_along_best_axis_1e-16_ohm_m2": 33.8, "resistivity_times_mean_free_path_along_worst_axis_1e-16_ohm_m2": 48.1, "spin_polarisation_of_current_percent": 41}, "ground_state": {"method": "r²SCAN+rVV10", "program": "dft", "energy_above_hull_meV_per_atom": 27, "magnetic_order": "ferromagnetic"}, "notes_on_the_results": {"notes": ["The plasma frequency is 1.80 eV along b, 1.58 along c and 1.48 along a, with a root mean square of 1.62.", "The resistivity times λ is 33.8 × 10⁻¹⁶ Ω m² along b, 43.3 along c and 48.1 along a, with a harmonic mean of 40.8.", "The mean plasma frequency is 1.37 eV for the majority spin and 0.88 eV for the minority spin, which add in squares. In these sums the two spins have 0.50 and 0.27 states per eV and atom, with root-mean-square velocities of 2.10 and 1.85 × 10⁵ m/s. With one relaxation time, the current's spin polarisation is 41%, in favour of the majority spin.", "The remaining notes are on the crystal's structure and ground state.", "DFT often gives a metal weak moments that the real one lacks, so this one's may not be real."]}, "run_times": {"this_property": ["r²SCAN+rVV10 single point with band energies, 7 runs (18 atoms, 180 k-points, spin-polarised): from 63 s (bands at 36 k-points) to 3.0 min (bands at 558 k-points) on 16 vCPUs (AMD EPYC), summing to 15 min.", "BoltzTraP2, band interpolation and Boltzmann transport, 4 runs (18 atoms, 17 bands): from 3 s (36 irreducible k-points) to 5 s (558 irreducible k-points) on 4 vCPUs, summing to 15 s.", "Together these used 4.0 vCPU-hours."]}}